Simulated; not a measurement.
{"material": "amorphous SiO₂/largely crystalline HfO₂ with an oxide layer of 75% Lu and 25% Ge", "family": "dipole layers between amorphous silica and largely crystalline hafnia", "design": {"dopant": "Ge", "codopant": "Lu", "share": 75}, "added_cations_1e14_per_cm2": {"Ge": 1.81, "Lu": 5.44}, "method": "Learned potentials made this structure. NEP89 quenched the two films, and PET-MAD relaxed them, and then, with every mass set to 25 u, melted the middle of the stack at 5000 K, held it at 3200 K for 4.5 ps, cooled it to 1400 K in 9 ps and then to 100 K, and relaxed it. r²SCAN at 500 eV (PAW, Γ point, dipole correction) then relaxed it for up to 12 steps, towards 0.12 eV/Å. Atoms tagged 0 stayed where the potentials put them, and those tagged 2 moved as one body. The undoped stacks' and crystalline oxides' values were calculated beforehand in the DFT code, with the same PAW files. A threshold shift is the vacuum step of a blank, which is the same stack with a layer of HfO₂, less this stack's.", "check_against_measurements": "This method missed its check: for six elements, differences between mean shifts were 0.32 V off, where 0.25 was allowed and predicting no change gives 0.44. That supports a large change's direction, and not its size. The other quantities are unchecked. No measured shift was compared for Ge. No measured shift was compared for Lu.", "limits": "There is no silicon channel, gate metal or fixed charge, and the layer was put at the interface by hand. The potentials have no explicit long-range electrostatics. PET-MAD's energies favour large dipoles more than r²SCAN's do, so it probably exaggerates differences between layers. The slab's free faces can set its gap. The melt's height is fixed by an assumed volume for each oxide, which the added thickness mostly repeats.", "note": "This is one small glass. Its step scatters from glass to glass by 0.6 to 1.2 V, depending on the layer, so only the mean of many is a prediction. A state's shares are as the DFT code divides it among the atoms, and another division would give other shares.", "zero_of_the_shifts": "The blank only adds HfO₂ to HfO₂, which should shift nothing, yet its vacuum step lies 0.26 ± 0.05 V from that of the stack with no layer, for an unknown cause. So the zero of these shifts is unsure by about that much, and those from the blank were mostly more negative than the measured ones. This layer's mean shift is negative from the blank and positive from the stack with no layer, so the calculation doesn't show which way it moves a threshold.", "threshold_shift_of_all_cells_V": {"mean": -0.256, "standard_error": 0.082, "cells": 127, "mean_from_the_stack_with_no_layer": 0.015}, "r2SCAN": {"vacuum_step_hafnia_less_silica_eV": -0.772, "slab_gap_eV": 3.999, "highest_filled_state_shares": {"Si": 0.0, "O": 0.88, "Hf": 0.03, "Lu": 0.09, "Ge": 0.0}, "lowest_empty_state_shares": {"Si": 0.0, "O": 0.39, "Hf": 0.61, "Lu": 0.0, "Ge": 0.0}, "threshold_shift_V": -0.754, "largest_force_left_eV_per_angstrom": 0.084, "dopants": {"Ge": {"effective_coordination_number": 3.97, "oxygen_bond_angstrom": 1.76, "share_of_its_oxygens_on_Si": 0.29, "share_of_its_oxygens_on_Hf": 0.43}, "Lu": {"effective_coordination_number": 5.03, "oxygen_bond_angstrom": 2.197, "share_of_its_oxygens_on_Si": 0.58, "share_of_its_oxygens_on_Hf": 0.33}}, "Si_O_Si_bridges": 42, "oxygens_on_one_Si": 12, "O_O_bonds": 0}, "structure_from_the_learned_potentials": {"cell_angstrom": [10.5, 10.5, 29.0], "elements": "Si Si O O Si O Si O Si Si O O O O O O Si O O Si O O Si O O O O O Si O O O O Si O O Si Si O O Si O Si Si O O Si Si O O O O O O Si O O O O O O O Si O O Si O Si Si O O Si O O O Hf Hf O Hf Hf O Hf Hf O O O O O O Hf O O O O O O O O O Hf Hf O O O Hf Hf O O O Hf O O O O Hf O Hf O O Hf Hf O Hf Hf Hf Hf O O O O O Hf O Hf O O O O O Hf O O O Hf O O O Lu O O Lu Ge Lu Lu O O Ge O Lu O Lu O O O O", "tags": "101011110001111000100001101100000001100111100011101010011100011000010001112212221112122122111221222121121112122221211122121121211122221121211122111111111111111111111", "positions_angstrom": [[0.797, 3.446, 12.156], [3.743, 7.962, 6.096], [6.102, 6.697, 10.422], [6.683, 7.696, 7.991], [10.29, 5.389, 14.175], [1.337, 7.946, 9.405], [5.815, 9.87, 11.434], [2.688, 5.635, 9.172], [7.82, 4.75, 7.149], [2.595, 2.684, 7.425], [5.491, 1.182, 6.262], [2.13, 2.119, 15.914], [3.786, 6.32, 11.672], [8.105, 0.947, 14.488], [6.457, 9.645, 9.929], [7.615, 5.301, 8.667], [2.109, 6.927, 8.405], [10.08, 1.79, 8.261], [1.952, 4.607, 11.73], [6.416, 6.373, 8.875], [4.412, 10.348, 8.224], [3.906, 3.559, 7.744], [4.159, 0.345, 6.688], [6.902, 10.196, 12.556], [6.134, 6.651, 13.086], [9.396, 4.462, 6.985], [0.823, 4.787, 15.248], [4.864, 0.616, 10.877], [6.806, 7.455, 6.379], [1.114, 6.364, 7.273], [6.284, 1.548, 8.758], [2.072, 2.208, 8.861], [2.573, 7.153, 5.243], [4.028, 4.717, 8.865], [5.128, 5.672, 8.212], [9.484, 0.298, 12.297], [10.097, 7.872, 9.471], [6.64, 1.864, 7.193], [7.368, 5.939, 6.123], [4.02, 4.185, 13.205], [1.794, 1.434, 14.482], [10.163, 4.308, 12.899], [0.028, 9.965, 11.371], [9.496, 8.738, 6.451], [3.752, 9.564, 5.796], [1.523, 3.654, 6.752], [8.33, 10.296, 13.323], [0.642, 1.824, 9.53], [4.294, 4.096, 10.358], [0.493, 5.216, 5.056], [8.885, 5.912, 14.632], [6.892, 3.44, 6.916], [0.282, 2.879, 10.726], [9.544, 8.254, 8.012], [1.056, 6.641, 5.681], [10.069, 6.52, 10.316], [9.58, 9.065, 10.415], [0.811, 0.438, 10.334], [3.296, 7.754, 7.66], [2.926, 1.389, 6.534], [8.011, 1.134, 6.796], [1.039, 8.98, 12.187], [3.648, 4.644, 11.756], [10.473, 7.84, 5.498], [5.292, 7.533, 5.763], [9.605, 1.288, 6.767], [10.063, 10.273, 6.386], [5.458, 0.32, 9.362], [0.107, 3.94, 6.048], [7.954, 8.522, 5.909], [10.096, 2.412, 5.659], [5.3, 7.049, 11.813], [5.752, 2.293, 20.335], [8.743, 5.488, 19.099], [1.907, 4.05, 22.127], [8.627, 0.549, 23.509], [6.979, 2.181, 18.71], [4.625, 7.555, 21.934], [3.38, 0.552, 23.519], [6.041, 2.301, 22.408], [5.541, 7.743, 18.274], [1.805, 9.092, 18.033], [1.975, 2.317, 17.969], [9.878, 4.054, 21.923], [0.629, 2.288, 20.269], [9.876, 0.552, 21.927], [4.676, 2.305, 23.885], [5.711, 9.298, 20.31], [4.626, 0.555, 21.931], [0.794, 5.802, 22.409], [8.661, 2.616, 19.647], [0.555, 9.012, 16.428], [3.324, 3.808, 18.042], [9.875, 7.553, 21.924], [1.906, 7.553, 22.129], [0.767, 4.038, 18.199], [9.924, 2.304, 23.883], [7.484, 9.302, 23.933], [7.484, 5.797, 23.938], [6.787, 9.393, 18.542], [6.041, 9.302, 22.411], [3.262, 2.3, 19.916], [0.069, 1.023, 17.867], [2.233, 2.302, 23.944], [9.878, 7.332, 19.667], [9.891, 0.752, 19.741], [3.271, 5.704, 19.769], [2.234, 9.302, 23.943], [8.104, 7.877, 18.84], [3.378, 7.552, 23.521], [7.156, 0.551, 22.117], [4.626, 4.059, 21.933], [1.906, 0.552, 22.131], [7.506, 9.892, 16.628], [0.793, 2.301, 22.412], [7.621, 2.059, 16.811], [6.904, 6.037, 18.366], [5.816, 5.935, 20.198], [9.925, 9.298, 23.883], [8.63, 7.548, 23.51], [10.043, 4.07, 19.787], [7.483, 2.299, 23.932], [4.135, 0.493, 19.843], [4.272, 7.553, 19.86], [0.792, 9.301, 22.412], [2.187, 5.609, 18.021], [7.156, 4.052, 22.119], [3.107, 9.192, 20.007], [1.54, 2.417, 13.178], [2.608, 0.451, 18.368], [7.153, 7.549, 22.125], [3.378, 4.051, 23.52], [9.925, 5.799, 23.88], [8.629, 4.049, 23.508], [0.676, 7.149, 18.235], [5.225, 1.188, 15.446], [4.676, 5.802, 23.895], [8.032, 0.265, 19.269], [2.233, 5.802, 23.94], [4.471, 3.968, 19.747], [0.229, 9.315, 19.835], [0.52, 5.774, 20.382], [4.678, 9.304, 23.889], [6.039, 5.799, 22.416], [3.082, 7.445, 14.466], [3.354, 5.644, 16.413], [6.148, 4.066, 18.433], [7.388, 7.287, 14.618], [4.892, 8.624, 11.841], [3.217, 9.424, 16.338], [1.453, 8.768, 14.407], [4.257, 10.238, 15.166], [4.43, 7.482, 16.238], [9.68, 0.056, 16.166], [2.974, 0.287, 14.051], [8.746, 8.98, 14.149], [6.89, 0.867, 15.8], [0.726, 6.64, 13.528], [1.299, 6.839, 11.515], [0.518, 0.451, 14.595], [2.704, 5.362, 14.501], [3.092, 7.554, 18.048], [6.545, 6.476, 16.425], [5.466, 9.002, 14.96], [5.543, 0.596, 18.33]]}, "structure_after_r2SCAN": {"cell_angstrom": [10.5, 10.5, 29.0], "elements": "Si Si O O Si O Si O Si Si O O O O O O Si O O Si O O Si O O O O O Si O O O O Si O O Si Si O O Si O Si Si O O Si Si O O O O O O Si O O O O O O O Si O O Si O Si Si O O Si O O O Hf Hf O Hf Hf O Hf Hf O O O O O O Hf O O O O O O O O O Hf Hf O O O Hf Hf O O O Hf O O O O Hf O Hf O O Hf Hf O Hf Hf Hf Hf O O O O O Hf O Hf O O O O O Hf O O O Hf O O O Lu O O Lu Ge Lu Lu O O Ge O Lu O Lu O O O O", "tags": "101011110001111000100001101100000001100111100011101010011100011000010001112212221112122122111221222121121112122221211122121121211122221121211122111111111111111111111", "positions_angstrom": [[0.807, 3.342, 12.163], [3.743, 7.962, 6.096], [6.101, 6.656, 10.423], [6.683, 7.696, 7.991], [10.219, 5.308, 14.113], [1.333, 7.954, 9.385], [5.854, 9.771, 11.39], [2.688, 5.636, 9.173], [7.82, 4.75, 7.149], [2.595, 2.684, 7.425], [5.491, 1.182, 6.262], [2.088, 2.013, 15.908], [3.765, 6.251, 11.671], [8.077, 0.847, 14.368], [6.467, 9.603, 9.865], [7.615, 5.301, 8.667], [2.109, 6.927, 8.405], [10.08, 1.79, 8.261], [1.951, 4.511, 11.711], [6.416, 6.373, 8.875], [4.412, 10.348, 8.224], [3.906, 3.559, 7.744], [4.159, 0.345, 6.688], [6.999, 9.934, 12.489], [6.098, 6.581, 13.076], [9.396, 4.462, 6.985], [0.764, 4.774, 15.214], [4.932, 0.567, 10.902], [6.806, 7.455, 6.379], [1.114, 6.364, 7.273], [6.284, 1.548, 8.758], [2.072, 2.208, 8.861], [2.573, 7.153, 5.243], [4.028, 4.717, 8.865], [5.128, 5.672, 8.212], [9.517, 0.272, 12.199], [10.102, 7.813, 9.446], [6.64, 1.864, 7.193], [7.368, 5.939, 6.123], [4.029, 4.115, 13.192], [1.755, 1.334, 14.485], [10.146, 4.171, 12.888], [0.032, 9.9, 11.285], [9.496, 8.738, 6.451], [3.752, 9.564, 5.796], [1.523, 3.654, 6.752], [8.416, 10.2, 13.245], [0.651, 1.77, 9.512], [4.295, 4.062, 10.339], [0.493, 5.216, 5.056], [8.813, 5.851, 14.544], [6.892, 3.44, 6.916], [0.286, 2.766, 10.74], [9.544, 8.254, 8.012], [1.056, 6.641, 5.681], [10.115, 6.426, 10.222], [9.54, 8.97, 10.407], [0.818, 0.331, 10.213], [3.296, 7.754, 7.66], [2.926, 1.389, 6.534], [8.011, 1.134, 6.796], [1.031, 8.912, 12.098], [3.646, 4.568, 11.753], [10.473, 7.84, 5.498], [5.292, 7.533, 5.763], [9.605, 1.288, 6.767], [10.063, 10.273, 6.386], [5.473, 0.307, 9.363], [0.107, 3.94, 6.048], [7.954, 8.522, 5.909], [10.096, 2.412, 5.659], [5.276, 6.99, 11.804], [5.75, 2.187, 20.236], [8.729, 5.412, 19.009], [1.883, 3.962, 22.032], [8.602, 0.461, 23.414], [6.966, 2.089, 18.605], [4.601, 7.466, 21.839], [3.356, 0.463, 23.424], [6.017, 2.212, 22.314], [5.528, 7.634, 18.193], [1.833, 8.996, 17.983], [1.927, 2.237, 17.992], [9.853, 3.965, 21.828], [0.622, 2.218, 20.17], [9.852, 0.464, 21.832], [4.652, 2.216, 23.79], [5.71, 9.22, 20.208], [4.602, 0.466, 21.836], [0.769, 5.713, 22.314], [8.632, 2.52, 19.572], [0.563, 9.065, 16.412], [3.298, 3.723, 17.984], [9.85, 7.464, 21.829], [1.882, 7.465, 22.034], [0.727, 3.972, 18.123], [9.9, 2.215, 23.788], [7.46, 9.214, 23.838], [7.459, 5.709, 23.843], [6.758, 9.296, 18.432], [6.016, 9.213, 22.316], [3.261, 2.219, 19.861], [0.026, 1.053, 17.819], [2.209, 2.213, 23.85], [9.864, 7.254, 19.558], [9.863, 0.674, 19.664], [3.262, 5.594, 19.713], [2.21, 9.214, 23.849], [8.088, 7.792, 18.731], [3.354, 7.463, 23.426], [7.131, 0.463, 22.022], [4.602, 3.97, 21.838], [1.882, 0.463, 22.036], [7.447, 9.737, 16.467], [0.769, 2.212, 22.318], [7.64, 1.889, 16.708], [6.903, 5.953, 18.277], [5.814, 5.839, 20.108], [9.901, 9.209, 23.788], [8.605, 7.459, 23.415], [10.002, 3.994, 19.699], [7.458, 2.21, 23.837], [4.128, 0.402, 19.757], [4.26, 7.438, 19.779], [0.768, 9.212, 22.317], [2.166, 5.506, 17.962], [7.132, 3.963, 22.024], [3.112, 9.08, 19.928], [1.59, 2.336, 13.169], [2.519, 0.375, 18.396], [7.128, 7.461, 22.03], [3.354, 3.963, 23.425], [9.9, 5.71, 23.785], [8.605, 3.96, 23.413], [0.65, 7.073, 18.126], [5.207, 1.058, 15.28], [4.651, 5.714, 23.8], [8.036, 0.158, 19.113], [2.208, 5.714, 23.845], [4.47, 3.876, 19.653], [0.21, 9.233, 19.757], [0.503, 5.691, 20.281], [4.653, 9.215, 23.795], [6.014, 5.71, 22.322], [2.882, 7.435, 14.518], [3.351, 5.53, 16.345], [6.152, 3.968, 18.333], [7.358, 7.308, 14.583], [4.871, 8.56, 11.764], [3.414, 9.375, 16.515], [1.169, 8.652, 14.318], [4.214, 10.096, 15.132], [4.413, 7.372, 16.199], [9.64, 0.095, 16.157], [2.866, 0.117, 14.096], [8.93, 8.902, 14.06], [6.859, 0.744, 15.668], [0.615, 6.548, 13.405], [1.327, 6.754, 11.457], [0.419, 0.432, 14.527], [2.651, 5.312, 14.46], [3.071, 7.41, 18.002], [6.548, 6.404, 16.345], [5.403, 8.852, 14.823], [5.527, 0.513, 18.226]]}, "run_times": ["melt and quench of 2 cells with the learned potential PET-MAD, 64 runs (165 atoms): 2,014 to 6,081 s each on 4 vCPUs (AMD EPYC, Intel Xeon).", "r²SCAN relaxation, 128 runs (165 atoms): 111 to 1,196 s each on 16 vCPUs (AMD EPYC, Intel Xeon).", "HSE06 single point, 4 runs (165 atoms): 721 to 975 s each on 16 vCPUs (AMD EPYC, Intel Xeon)."]}